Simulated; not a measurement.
{"formula": "Ti3NbC", "space_group": "C2/m", "property": "orbital make-up of the electronic states", "method": {"name": "r²SCAN, with Löwdin's projections of the states", "program": "our DFT code", "known_error": "In our tests on 61 crystals, our DFT code and VASP agreed within 0.05 eV on a centre and 1 point on a share nine times in ten, but another choice of orbitals often changes a share by 10 to 60% of itself, and typically moves a centre by 0.1 eV, or by 0.3 for an early metal's d and 0.7 for a metal's p."}, "notes": ["Our DFT code projects the states on free atoms' orbitals, made orthogonal by Löwdin's method, and our own script averages over energy, so counts and shares are approximate.", "A shell's centre is the mean energy of the middle 80% of its filled states, over all its element's atoms, and its marks are the means around their 10% and 90% points. Its count includes its share of the bonds, so a formally empty shell has one too.", "Energies are from the Fermi level, and states are counted down to −17 eV. A shell may have gaps between its marks, so its centre is a mean and needn't be a level. Weight in a distant band can pull a mark far out, and the centre too.", "Densities of states are of both spins, and are converged to about 5%, except beside narrow peaks and in dips. Those at the Fermi level are averaged over about 0.1 eV, so beside a steep edge they take in its tail.", "The rest of the states lies in shells that aren't named, such as most elements' outer s, or in no orbital, as between the atoms. Most metals' empty p shells aren't projected on, so their neighbours' counts and shares take in part of that weight."], "structure": {"cell": {"a": 9.884, "b": 4.392, "c": 7.4, "beta": 111.72}, "sites": [["Ti", "4i", 0.0994, 0, 0.2025], ["Ti", "4i", 0.1453, 0, 0.6598], ["Ti", "4i", 0.3568, 0, 0.0701], ["Nb", "4i", 0.383, 0, 0.5412], ["C", "4i", 0.1292, 0, 0.9361]], "relaxed_in": "r²SCAN", "starting_structure": "a calculated one from the Alexandria database"}, "values": {"filled_shells": {"Ti 3d": {"electrons_per_atom": 2.8, "centre_eV": -1.63, "lower_mark_eV": -4.5, "upper_mark_eV": -0.3}, "Nb 4d": {"electrons_per_atom": 4.6, "centre_eV": -1.42, "lower_mark_eV": -2.8, "upper_mark_eV": -0.4}, "C 2p": {"electrons_per_atom": 3.4, "centre_eV": -3.32, "lower_mark_eV": -4.7, "upper_mark_eV": -1.7}}, "states_at_the_fermi_level_per_eV_per_atom": 0.82, "mean_states_per_eV_per_atom_in_ranges_from_the_fermi_level": {"−1.5 to 0 eV": 1.06, "−0.3 to 0 eV": 0.98, "0 to 0.3 eV": 0.79, "0 to 1.5 eV": 0.76}, "shares_at_the_fermi_level_percent": {"Ti 3d": 66, "Nb 4d": 21, "C 2p": 2, "the rest": 11}, "states_at_the_fermi_level_per_eV_per_atom_of_its_element": {"Ti 3d": 0.9, "Nb 4d": 0.86, "C 2p": 0.072}}, "ground_state": {"method": "r²SCAN", "program": "our DFT code", "energy_above_hull_meV_per_atom": 98, "magnetic_order": "none"}, "notes_on_the_results": {"notes": ["Within 1.5 eV of the Fermi level the density of states, per eV and atom and averaged over about 0.1 eV, is highest (1.33) at −0.70 eV. Within 1.5 eV of the Fermi level it is lowest (0.55) at +1.00 eV."]}, "run_times": {"this_property": ["Our DFT code, r²SCAN single point with density of states (10 atoms, 405 k-points, 2,890-point k-mesh for the density of states): 41 s on 16 vCPUs (AMD EPYC)."]}}